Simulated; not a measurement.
{"property": "capture of carriers at a defect's level", "host": "α-Al₂O₃", "formula": "Al2O3", "space_group": "R-3c", "defect": "an interstitial Mo", "symbol": "Mo_i", "level": "(+4/+3)", "series": ["Capture at the levels of Mo_i in α-Al₂O₃", "Capture at the (+4/+3) level of Mo_i in α-Al₂O₃, alone and with a neighbouring defect", "Capture at the (+4/+3) level of interstitials in α-Al₂O₃", "Capture at the (+4/+3) level of interstitial Mo, in several hosts"], "method": "Every value is calculated by DFT, and not measured, in our plane-wave PAW DFT code. Each is under its method's name: the screened hybrid HSE06; DD-r²SCAN, which is r²SCAN with a share of 1/ε∞ = 0.322 of unscreened exact exchange; the middle-range hybrid HISS; or plain r²SCAN, whose gap is too narrow. The cell has 190 sites, on r²SCAN's lattice, with one mean-value k-point and smooth cutoffs centred on 510 eV (HSE06 and HISS) and 540 eV (DD-r²SCAN and r²SCAN). Each charge's start came from a search of many sites, shapes and spins in r²SCAN and HSE06. HSE06 relaxed those starts. To find two states that a downhill path joins, one charge's structure is then given the other charge and relaxed. Each method relaxed both states at those spins, and followed each along the line through the minima, with closed shells kept unpolarised. Lower electronic states were searched for at both minima's structures, and not at the other points. The points take a looser SCF tolerance than the default, which moved a test's energy by under 0.2 meV. Where the carrier leaves its orbital on the defect, the difference of the two curves is extended as a straight line. Levels have Kumagai and Oba's correction (Phys. Rev. B 89, 195205), and count from that method's own band edges. The ions beyond the cell are added, as a second vibration that a point charge displaces, to the relaxation energies, Huang–Rhys factors, light, barriers and cross-sections. Cross-sections follow Alkauskas, Yan and Van de Walle (Phys. Rev. B 90, 075202), on each method's anharmonic curves. All take HSE06's electron–phonon coupling with the bands within 26 meV of the edge, uncorrected for the cell's charge, and a point charge's Sommerfeld factor at HSE06's harmonic mean mass. That analysis is by our own code. There is no spin–orbit coupling, dispersion term, vibrational entropy or narrowing of the gap by vibrations.", "lab_check": {"result": "This kind missed most of the marks that were set before it was compared with measurements. Only its levels passed. The figures are HSE06's, mostly for Si, Ge and GaN, and no gate oxide or silicon nitride was checked.", "levels": "Passed in HSE06 and DD-r²SCAN, and missed in the other two. 55 of 57 were found, and missed by 0.13 eV on average (10% of the gap), and by up to 0.67. DD-r²SCAN's missed by 0.13, HISS's by 0.18 and r²SCAN's by 0.28. Differences within a host missed by 0.14 eV, which is 90% of their mean size, though those over 0.2 eV had the right sign in 93% of pairs. The only three in oxides (Ga₂O₃ and ZnO) were all about 0.4 eV too shallow (34 to 71% of their depth). HSE06's gaps of GaN and AlN are 8% too narrow, and the other hybrids' 5 to 16% too wide. Oxides' gaps may be further off.", "relaxation_energies": "Missed. 20 were too large by 0.17 eV on average (53% of the measured mean), as an offset and not a factor, and the other hybrids' were larger still. In GaN about 0.07 eV of that comes from how the measured ones are defined. Changes within a host were good to 28%, and those over 0.1 eV had the right sign in 96% of pairs. Ten phonon energies were 37% too low, largely as they leave out the ions beyond the cell.", "light": "Missed. All 16 energies were too low, by 0.45 eV on average (17%; DD-r²SCAN's missed by 12% and HISS's by 11%) and by up to 1.3 in ZnO, though changes over 0.2 eV within a host all had the right sign. Ten widths in GaN were within 11% on average, but their order was unreliable.", "cross_sections": "Missed badly. 30 of 44 got a value. The 16 that release under three times their relaxation energy were off by a median factor of 10, and by up to 10⁵. The other 14 were off by a median factor of about 6,000, and by up to 10¹⁰ or more, nearly all too low, as were all 7 at attractive centres.", "barriers": "Missed. The cross-sections' own had a value for only 11, which missed by 0.02 eV on average, or as much as their size. Of the 16 classical barriers on the curves, 8 were under 0.1 eV, and the rest were 0.12 to 2.3 eV. So a high barrier or a small cross-section here doesn't show that the real capture is slow."}, "known_error": "A random sample, of 69 levels of 25 defects, was repeated in HSE06 in a cell about twice as large, at one k-point. In gaps over 2 eV the levels moved by 0.3% of the gap on average, the relaxation energies by 1.5% of their mean and the barriers by 5% of theirs. In narrower gaps those were 1.3%, 7% and 27%, the last mostly in a few cases. Cross-sections typically moved under twofold, but at worst by over 10⁵ (in Ge). By the later, fuller set of those repeats, about one in nine distances between the minima, and one in seven Huang–Rhys factors, moved by 10% or more. Searching 26 crossings in all coordinates changed their barriers by about 20% of their mean, and lowered 5 by over 0.1 eV. In a small cell, VASP's HSE06 repeated 172 sums of the two relaxation energies to 0.3% of their mean in the wider gaps, and to 0.5% in the narrower. In one more it ended in another electronic state, and was 55% higher. A barrier that rests on an extended curve is rough. Searching 47 defects again, with three times the random moves, found a state that was over 0.1 eV lower at 5 of their 154 stable charges (3%), all in oxides.", "definitions": "Q is the mass-weighted distance along the straight line from the higher charge's minimum (x = 0) to the lower's (x = 1). A charge's relaxation energy is its energy at the other's structure above its own minimum. Its phonon energy is from the cell's curvature along Q about that minimum, and its Huang–Rhys factor counts the phonons in its relaxation. A barrier on the curves is the least classical energy at which the two states meet, with the carrier at its band's edge. Tunnelling or a crossing off the line can make a real activation energy far lower, and a repulsive centre's field adds to it. Marcus's is (released − λ)²/4λ, for the mean relaxation energy λ, where the two are within twofold. A capture is inverted if it releases more than the final charge's relaxation energy. Light's energies are vertical ones, between the level and that band's edge. They're given where they lie in the gap and both charges keep the carrier on the defect, and don't show that it glows. A width is at half height, for a Gaussian. It takes one vibration along the line for all those in the cell, and so is narrower than they would give wherever soft and stiff ones both take part. A cross-section is for direct capture by many phonons alone, into one final structure, and is the coefficient over √(3kT/m), with the density-of-states mass. It leaves out capture through excited or hydrogen-like states, other vibrations, Auger capture and light, so a real one can be far larger. The carrier is taken to be in its band, though many oxides trap holes by themselves. A host's atom between the sites, with an empty site beside it, has sometimes just swung aside by about 1 Å, with its bonds whole. A small v is a vacancy.", "notes_with_values_in_HSE06_unless_they_name_another_method": ["Some of these results are doubtful; see the notes after them."], "band_gap_eV": {"HSE06": 8.11, "DD-r²SCAN": 10.15, "HISS": 9.45, "r²SCAN": 7.15}, "level_above_valence_band_eV": {"HSE06": 1.45, "DD-r²SCAN": 2.26, "HISS": 1.92, "r²SCAN": 0.74}, "distance_between_the_minima_u½Å": {"HSE06": 0.98, "DD-r²SCAN": 1.01, "HISS": 1.0, "r²SCAN": 0.95}, "longest_move_of_an_atom_Å": {"HSE06": 0.09, "DD-r²SCAN": 0.09, "HISS": 0.09, "r²SCAN": 0.08}, "part_of_each_relaxation_energy_from_ions_beyond_the_cell_eV": 0.39, "states": [{"charge": 4, "net_spin_μB": 2, "structure_in_HSE06": "One Mo lies between the sites, with 6 O at 1.95 to 1.99 Å and 2 Al at 2.40 Å.", "relaxation_energy_eV": {"HSE06": 1.12, "DD-r²SCAN": 1.2, "HISS": 1.2, "r²SCAN": 1.05}, "phonon_energy_meV": {"HSE06": 81, "DD-r²SCAN": 82, "HISS": 83, "r²SCAN": 80}, "Huang_Rhys_factor": {"HSE06": 13.0, "DD-r²SCAN": 13.0, "HISS": 13.0, "r²SCAN": 12.0}}, {"charge": 3, "net_spin_μB": 3, "structure_in_HSE06": "One Mo lies between the sites, with 6 O at 2.02 Å and 2 Al at 2.37 Å.", "relaxation_energy_eV": {"HSE06": 1.16, "DD-r²SCAN": 1.24, "HISS": 1.24, "r²SCAN": 1.1}, "phonon_energy_meV": {"HSE06": 82, "DD-r²SCAN": 83, "HISS": 83, "r²SCAN": 81}, "Huang_Rhys_factor": {"HSE06": 13.0, "DD-r²SCAN": 14.0, "HISS": 14.0, "r²SCAN": 12.0}}], "electron_capture": {"reaction": "Mo_i(+4) + e⁻ → Mo_i(+3)", "centre": "attractive", "energy_released_eV": {"HSE06": 6.66, "DD-r²SCAN": 7.89, "HISS": 7.53, "r²SCAN": 6.42}, "barrier_on_the_curves_eV": {"HSE06": "over 2.5", "DD-r²SCAN": "over 2.5", "HISS": "over 2.5", "r²SCAN": "over 2.5"}, "Marcus's_barrier_eV": {"HSE06": "over 2.5", "DD-r²SCAN": "over 2.5", "HISS": "over 2.5", "r²SCAN": "over 2.5"}, "emitted_light_eV": {"HSE06": 5.5, "DD-r²SCAN": 6.65, "HISS": 6.29, "r²SCAN": 5.31}, "its_width_at_0_K_eV": {"HSE06": 0.77, "DD-r²SCAN": 0.8, "HISS": 0.8, "r²SCAN": 0.75}, "absorbed_light_that_frees_the_carrier_eV": {"HSE06": 7.78, "DD-r²SCAN": 9.09, "HISS": 8.73}, "doubts_on_the_cross_section": "In HSE06 the capture releases over three times its relaxation energy, where one vibration gives far too little, and other routes usually take over. An attractive centre often captures much faster through its hydrogen-like states.", "direct_multiphonon_cross_section_at_300_K_cm²": {"HSE06": "under 1e-24", "DD-r²SCAN": "under 1e-24", "HISS": "under 1e-24", "r²SCAN": "under 1e-24"}, "in_HSE06": {"coupling_eV_per_u½Å": 0.044, "coupling_taken_at": "Mo_i(+3)", "Sommerfeld_factor_at_300_K": 40.0}}, "hole_capture": {"reaction": "Mo_i(+3) + h⁺ → Mo_i(+4)", "centre": "repulsive", "energy_released_eV": {"HSE06": 1.45, "DD-r²SCAN": 2.26, "HISS": 1.92, "r²SCAN": 0.74}, "barrier_rests_on_an_extended_curve_in": "HSE06, DD-r²SCAN and HISS", "barrier_on_the_curves_eV": {"HSE06": 0.03, "r²SCAN": 0.03}, "Marcus's_barrier_eV": {"HSE06": 0.02, "DD-r²SCAN": 0.22, "HISS": 0.1, "r²SCAN": 0.03}, "emitted_light_eV": {"HSE06": 0.33, "DD-r²SCAN": 1.06, "HISS": 0.72}, "its_width_at_0_K_eV": {"DD-r²SCAN": 0.76}, "absorbed_light_that_frees_the_carrier_eV": {"HSE06": 2.61, "DD-r²SCAN": 3.5, "HISS": 3.16, "r²SCAN": 1.84}, "doubts_on_the_cross_section": "The coupling along the line is very weak, as it is where symmetry forbids it, so other vibrations, or a band just past the edge, may carry the capture. A point charge overstates the repulsion of so heavy or weakly screened a carrier.", "direct_multiphonon_cross_section_at_300_K_cm²": {"HSE06": "under 1e-24", "DD-r²SCAN": "under 1e-24", "HISS": "under 1e-24", "r²SCAN": "under 1e-24"}, "in_HSE06": {"coupling_eV_per_u½Å": 0.0001, "coupling_taken_at": "Mo_i(+4)", "Sommerfeld_factor_at_300_K": 5e-08}}, "agreement_between_methods": {"the_level_lies": {"in the gap's lower half": "HSE06, DD-r²SCAN, HISS and r²SCAN"}, "the_lower_barrier_on_the_curves_is": {"the hole's": "HSE06, DD-r²SCAN, HISS and r²SCAN"}, "the_electron's_capture_is": {"inverted": "HSE06, DD-r²SCAN, HISS and r²SCAN"}, "the_hole's_capture_is": {"inverted": "HSE06, DD-r²SCAN and HISS", "not inverted": "r²SCAN"}, "range_of_λ_among_the_hybrids_as_percent_of_its_mean": 7}, "atoms_in_HSE06": {"orbital_that_takes_the_carrier": "By Löwdin's projections at x = 0.5 and one k-point, which can make like atoms differ, it has 74% on Mo1 (mostly d), 5% on O1 (mostly p) and 5% on O2 (mostly p), and 0% on the half of the atoms that is furthest from the defect.", "bonds_and_near_distances_that_change_most_Å_from_+4_to_+3": ["O2–Al6 2.144 → 2.035", "O1–Al5 2.144 → 2.036", "O3–Al3 2.113 → 2.035", "O4–Al4 2.113 → 2.036", "O1–Mo1 1.948 → 2.021", "O2–Mo1 1.948 → 2.021"], "columns": "atom | place at x = 0, in Å from the defect's middle | move to x = 1, in Å | moments at x = 0 and 1, in μB | Bader charges likewise", "nearest_atoms": ["Mo1 | 0.00 0.00 0.00 | 0.00 0.00 0.00 | 1.36 2.10 | 2.14 1.70", "O1 | 0.79 -1.39 -1.12 | 0.07 -0.04 -0.03 | 0.06 0.10 | -1.52 -1.59", "O2 | -0.79 1.39 1.12 | -0.07 0.04 0.03 | 0.06 0.10 | -1.52 -1.59", "O3 | 1.60 0.02 1.13 | 0.06 0.01 0.02 | 0.07 0.10 | -1.53 -1.59", "O4 | -1.60 -0.02 -1.13 | -0.06 -0.01 -0.02 | 0.07 0.10 | -1.53 -1.59", "O5 | -0.81 -1.43 1.13 | 0.00 -0.03 0.02 | 0.09 0.10 | -1.55 -1.59", "O6 | 0.81 1.43 -1.13 | 0.00 0.03 -0.02 | 0.09 0.10 | -1.55 -1.59", "Al1 | 0.00 0.01 -2.40 | 0.00 -0.01 0.03 | 0.03 0.05 | 2.57 2.56", "Al2 | 0.00 -0.01 2.40 | 0.00 0.01 -0.03 | 0.03 0.05 | 2.57 2.56", "Al3 | 2.43 1.43 2.47 | -0.01 -0.02 -0.02 | 0.00 0.01 | 2.59 2.59", "Al4 | -2.43 -1.43 -2.47 | 0.01 0.02 0.02 | 0.00 0.01 | 2.59 2.59", "Al5 | 2.45 -1.40 -2.48 | -0.02 0.00 0.03 | 0.00 0.01 | 2.59 2.59", "Al6 | -2.45 1.40 2.48 | 0.02 0.00 -0.03 | 0.00 0.01 | 2.59 2.59"]}, "curves_in_HSE06": {"columns": "x | Q in u½Å | the cell's energy in eV above its own minimum, of Mo_i(+4) | of Mo_i(+3). Brackets mark a point that the curve leaves out, as one charge's electrons are changing their state there or before it, and a dash one that wasn't obtained.", "points": ["-1.82 | -1.78 | 2.607 | 6.224", "-1.35 | -1.31 | 1.406 | 4.280", "-0.89 | -0.87 | 0.605 | 2.758", "-0.44 | -0.43 | 0.143 | 1.583", "0.00 | 0.00 | 0.000 | 0.765", "0.25 | 0.24 | 0.046 | 0.429", "0.50 | 0.49 | 0.184 | 0.190", "0.75 | 0.73 | 0.411 | 0.047", "1.00 | 0.98 | 0.726 | 0.000", "1.43 | 1.40 | (1.423) | 0.140", "1.89 | 1.84 | – | 0.600", "2.36 | 2.30 | – | 1.401", "2.85 | 2.78 | – | 2.602"]}, "host_crystal": {"primitive_cell_Å": ["-4.7596 0.0000 0.0000", "2.3798 -4.1219 0.0000", "-2.3798 1.3740 4.3321"], "supercell_matrix": [[-2, -3, -1], [0, 2, -1], [3, 0, -1]], "nearest_image_Å": 12.7, "means_over_directions_in_r²SCAN": {"optical_permittivity": 3.1, "static_permittivity": 10.1, "mean_longitudinal_optical_phonon_meV": 108}, "masses_of_one_band_and_valley_in_HSE06": {"electron": {"density_of_states": 0.38, "harmonic_mean": 0.38}, "hole": {"density_of_states": 2.1, "harmonic_mean": 0.9}}}, "notes_on_the_results": {"notes_with_values_in_HSE06_unless_they_name_another_method": ["The search for starts, in HSE06 or r²SCAN, met a state well under its own lowest Mo_i(+4), at this charge or another, in which the host had rearranged further or another defect had formed. That state wasn't taken as a start.", "The search for starts, in HSE06 or r²SCAN, met a state well under its own lowest Mo_i(+3), at this charge or another, in which the host had rearranged further or another defect had formed. That state wasn't taken as a start.", "In HSE06, DD-r²SCAN, HISS and r²SCAN the charge correction of Mo_i(+4) is large or fits poorly, so the level is less sure."]}, "run_times": ["HSE06 relaxation and search for lower electronic states in our DFT code, 3 runs (191 atoms): 27 to 60 s each on one H100.", "HSE06 in our DFT code: both charges' relaxations, the points of both curves, and the searches for lower electronic states (191 atoms): 259 s on one H100.", "HSE06 relaxation of the perfect supercell, and band edges in the primitive cell, in our DFT code (190 atoms): 22 s on one H200.", "HSE06 electron–phonon couplings with the band edges in our DFT code (191 atoms): 147 s on one H100.", "DD-r²SCAN in our DFT code: both charges' relaxations, the points of both curves, and the searches for lower electronic states (191 atoms): 374 s on one H100.", "DD-r²SCAN relaxation of the perfect supercell, and band edges in the primitive cell, in our DFT code (190 atoms): 14 s on one H200.", "HISS in our DFT code: both charges' relaxations, the points of both curves, and the searches for lower electronic states (191 atoms): 314 s on one H100.", "HISS relaxation of the perfect supercell, and band edges in the primitive cell, in our DFT code (190 atoms): 28 s on one H200.", "r²SCAN in our DFT code: both charges' relaxations, the points of both curves, and the searches for lower electronic states (191 atoms): 1,196 s on 32 vCPUs (AMD EPYC 9755).", "r²SCAN relaxation of the perfect supercell, and band edges in the primitive cell, in our DFT code (190 atoms): 12 s on 32 vCPUs (AMD EPYC)."]}